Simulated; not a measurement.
{"formula": "KOs2O6", "space_group": "Fd-3m", "property": "relaxed structure and ground state", "method": {"name": "BEEF-vdW", "program": "VASP 6.6.1", "in_general": "The crystal is relaxed with density functional theory in VASP, a plane-wave PAW code, using BEEF-vdW, a nonlocal van der Waals functional that was trained on molecules, solids and surfaces, with spin. DFT starts from a learned potential's guess (PET-MAD or PET-OMat) where that lies near the starting structure, and from the starting structure too where the guess goes far. A few collinear magnetic orders are tried wherever a moment survives, and the relaxation keeps the starting symmetry unless such an order lowers it. All this is at 0 K, for perfectly ordered crystals, without zero-point energy, spin–orbit coupling or a Hubbard U. VASP gives the energies, forces and stresses, and our own optimiser moves the atoms and the cell, with the stress corrected for the finite cutoff."}, "values": {"volume_Å3_per_atom": 14.8, "density_g_per_cm3": 6.43, "formation_energy_eV_per_atom": -1.179, "band_gap_eV": 0.0, "magnetic_order": "none"}, "structure": {"origin_choice": 2, "cell": {"a": 10.213}, "sites": [["K", "8a", 0.125, 0.125, 0.125], ["Os", "16d", 0.5, 0.5, 0.5], ["O", "48f", 0.434, 0.125, 0.125]], "relaxed_in": "BEEF-vdW", "starting_structure": "a measured one from the Crystallography Open Database", "before_relaxation": {"space_group": "Fd-3m", "origin_choice": 2, "cell": {"a": 10.086}, "sites": [["K", "8a", 0.125, 0.125, 0.125], ["Os", "16d", 0.5, 0.5, 0.5], ["O", "48f", 0.436, 0.125, 0.125]]}}, "measured": ["Measured at an unlisted temperature: a = 10.086 Å (Journal of Solid State Chemistry 179, 336, 2006; COD 1529026). The relaxed volume is 3.8% larger. In the measured cell, the relaxed fractional coordinates put every atom within 0.02 Å of its measured place."], "notes_on_the_results": {"notes": ["Relaxed KOs₂O₆: space group Fd-3m, 18 atoms in the primitive cell, 14.80 Å³ per atom, 6.43 g/cm³", "Neighbours: K has 18 O (6 at 3.16 and 12 at 3.66 Å). Os has 6 O at 1.93 Å [OsO₆ octahedron]. O has 2 Os at 1.93 Å (139° apart) and 3 K (1 at 3.16 and 2 at 3.66 Å). The shortest Os–Os distance is 3.61 Å.", "Formation energy: −1.179 eV per atom, from bcc K (space group Im-3m), hcp Os (space group P6_3/mmc) and O₂ molecules.", "Magnetism: no moments. No lower state came from starting with parallel or opposed spins.", "Band gap (BEEF-vdW): none, so it is a metal. The density of states at the Fermi level, averaged over about 0.1 eV, is 0.34 per eV per atom."]}, "run_times": {"this_calculation": ["VASP, BEEF-vdW single point, 7 runs: from 41 s (18 atoms, 16 k-points, spin-polarised, light settings) to 9.7 min (36 atoms, 32 k-points, spin-polarised, light settings) on 32 vCPUs, summing to 30 min.", "The learned potential PET-OMat, finite-difference Hessian to precondition DFT's relaxation (18 atoms): 9 s on 4 vCPUs (AMD EPYC).", "VASP, BEEF-vdW relaxation (18 atoms, 4×4×4 k-mesh, 3 steps): 2.0 min on 32 vCPUs (AMD EPYC).", "VASP, BEEF-vdW single point with band energies (18 atoms, 6×6×6 k-mesh, bands at 32 k-points): 1.9 min on 32 vCPUs (AMD EPYC).", "Together these used 18 vCPU-hours."]}}